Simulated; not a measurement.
{"reaction": "PH2 → PH + H", "what": "Loss of H from phosphorus dihydride as a radical, in the gas", "about": "Each species is calculated as one uncharged molecule in vacuum, in its lowest form found, whatever its form in a real solid, liquid or vapour. Molecules are chosen to fill series, and some have never been made.", "series": ["Loss of H from MH2 as a radical, in the gas", "Loss of X from PX2 as a radical, in the gas", "Loss of H from PHₙ as a radical, in the gas"], "method": {"program": "The DFT code, in Gaussian basis sets, with all electrons and scalar relativity (X2C).", "structures": "Shapes, conformers and spins were searched with the learned potential OrbMol-v2. The lowest few of each spin were then relaxed in PBE0-D3(BJ), which also gave the harmonic vibrations. That used x2c-TZVPPall on C and H, and the energies' basis on other atoms.", "energies": "Single points on those structures, each with a search for lower electronic states, in x2c-TZVPPall (quadruple zeta from K on) with added diffuse functions, and with no counterpoise correction. Open shells are unrestricted, and so is a singlet where that lowers it. Each species has the spin that is lowest in ωB97M-V, which is the main method. ωB97M(2) is a double hybrid.", "CCSD(T)": "On restricted Hartree–Fock orbitals, in x2c-TZVPPall, plus MP2's change on going to x2c-QZVPPall with added diffuse functions. Hf to Hg instead have cc-pwCVTZ-PP and cc-pwCVQZ-PP, with core potentials. The valence is correlated, with any shells just under it, and the rest is frozen. It isn't extrapolated to a complete basis.", "thermal_terms": "An ideal gas at 1 bar, of rigid rotors with PBE0-D3(BJ)'s unscaled harmonic vibrations. The entropy of modes under about 100 cm⁻¹ is damped by Grimme's formula. Only one conformer counts, so entropies and free energies of floppy molecules are rough. All the methods share these terms, and the spin–orbit shift.", "charges_and_bond_orders": "Intrinsic charges and spin populations come from the DFT code's own form of intrinsic atomic orbitals, and bond orders are Wiberg–Mayer indices in similar orbitals.", "spin_orbit_coupling": "Only degenerate radicals' first-order lowering is counted, from their PBE0 orbitals, or for a free atom from the DFT code's built-in PBE atom."}, "check_against_measurements": "On 36 measured main-group bond enthalpies (nearly all to H, halogens or alkyls, and none of them to Ga or In), ωB97M-V is off by a mean of 10 kJ/mol (3.1%), and passes the marks that were set beforehand. Its changes between like molecules are 18% off, and 40 of the 40 clear ones have the right sign. The other methods' mean errors are PBE0-D3(BJ) 4.7% on 39, r²SCAN-D4 5.4% on 39, ωB97M(2) 3.3%, CCSD(T) 3.3% on 38. Cases that the two ωB97M functionals were probably fitted to don't count for those.", "check_of_the_search": "Of 139 random reactions that were searched again, with 2.5 times the effort and other random starts, 0 of 263 species and 2 of 32 saddles came out over 4 kJ/mol lower. The largest fall in a barrier was 41 kJ/mol (13%). The reaction enthalpies moved by a mean of 0.1 kJ/mol (0.04%). That leaves out 1 whose repeat hadn't ended.", "products_less_reactants": {"enthalpy_at_298_K_kJ_per_mol": {"ωB97M-V": 326.2, "PBE0-D3(BJ)": 315.6, "r²SCAN-D4": 320.7, "ωB97M(2)": 320.6, "CCSD(T)": 318.2}, "agreement": "The 5 values agree on its sign. They span 11 kJ/mol, or 3% of ωB97M-V's.", "its_parts_kJ_per_mol": {"ωB97M-V electronic energy": 342.4, "spin–orbit shift": 0.0, "PBE0-D3(BJ) zero-point energy": -21.1, "heating to 298 K": 4.9}, "PBE0-D3(BJ)_entropy_at_298_K_J_per_mol_K": 98, "ωB97M-V_Gibbs_energy_at_1_bar_kJ_per_mol": {"298 K": 297, "500 K": 276, "700 K": 255}, "D3(BJ)_dispersion's_part_of_PBE0's_value_kJ_per_mol": 1.0}, "the_broken_bond_in_PBE0-D3(BJ)": {"ligand": "H", "distances_Å": {"P–H": 1.423}, "bond_order": 1.0, "relaxed_force_constant_N_per_m": 329, "ligand's_intrinsic_charge_e": 0.01, "ligand's_Bader_charge_e": -0.51, "electronic_energy_to_part_the_unrelaxed_fragments_kJ_per_mol": 331, "their_relaxation_afterwards_kJ_per_mol": {"the rest": 0, "the ligand": 0}}, "ceilings_on_the_rate": {"method": "A rough ceiling, as no path was searched: the equilibrium constant, times the rate at which the two products would rejoin if every collision of hard spheres 5 Å across did so, and at most kT/h. A barrier to rejoining, a change of spin or the need to line up makes the real rate lower, perhaps by powers of ten. It's the forward rate alone, in the high-pressure limit, so a small molecule at a reactor's pressure can be far slower, and a surface far faster. The rates aren't checked against measurements, and an error of 10 kJ/mol changes one 8-fold at 300 °C. The methods share their entropies, whose error can be tenfold too, and isn't in the spread.", "200 °C": {"log10_of_the_rate_per_s": {"ωB97M-V": -20.2, "PBE0-D3(BJ)": -19.1, "r²SCAN-D4": -19.6, "ωB97M(2)": -19.6, "CCSD(T)": -19.3}, "spread_across_methods_in_powers_of_ten": 1.2, "in_ωB97M-V": {"set_by": "the products' parting", "ΔH_kJ_per_mol": 329, "log10_of_the_prefactor_of_exp(−ΔH/RT)_per_s": 16.1}}, "300 °C": {"log10_of_the_rate_per_s": {"ωB97M-V": -13.9, "PBE0-D3(BJ)": -13.0, "r²SCAN-D4": -13.4, "ωB97M(2)": -13.4, "CCSD(T)": -13.2}, "spread_across_methods_in_powers_of_ten": 1.0, "in_ωB97M-V": {"set_by": "the products' parting", "ΔH_kJ_per_mol": 330, "log10_of_the_prefactor_of_exp(−ΔH/RT)_per_s": 16.1}}, "400 °C": {"log10_of_the_rate_per_s": {"ωB97M-V": -9.5, "PBE0-D3(BJ)": -8.7, "r²SCAN-D4": -9.1, "ωB97M(2)": -9.1, "CCSD(T)": -8.9}, "spread_across_methods_in_powers_of_ten": 0.8, "in_ωB97M-V": {"set_by": "the products' parting", "ΔH_kJ_per_mol": 331, "log10_of_the_prefactor_of_exp(−ΔH/RT)_per_s": 16.2}}}, "species": [{"species": "PH2", "name": "phosphorus dihydride", "formula": "H2P", "spin": "doublet", "⟨S²⟩_in_ωB97M-V": 0.753, "starts_relaxed": {"by the learned potential": 8, "by DFT, until clearly higher": 3}, "in_PBE0-D3(BJ)": {"bonds_to_the_centre": [{"ligand": "H", "count": 2, "distances_Å": {"P–H": 1.423}, "bond_order": 1.0, "relaxed_force_constant_N_per_m": 329, "ligand's_intrinsic_charge_e": 0.01}], "angles_degrees": {"H–P–H": [91]}, "centre's_charge_e": {"intrinsic": -0.02, "Bader": 1.03}, "centre's_intrinsic_spin_population": 1.05, "dipole_moment_D": 0.58, "highest_filled_level_eV": -7.24, "orbital_gap_eV": 4.13, "zero_point_energy_kJ_per_mol": 35.3, "entropy_at_298_K_J_per_mol_K": 213, "strongest_harmonic_infrared_bands_[cm⁻¹,km/mol]": [[1116, 17], [2388, 48], [2398, 57]], "atoms_Å": "P 0.000 0.000 0.000; H -0.328 -0.285 1.355; H 1.155 -0.830 0.067"}}, {"species": "PH", "name": "phosphorus monohydride", "formula": "HP", "spin": "triplet", "⟨S²⟩_in_ωB97M-V": 2.004, "spins_tried": ["singlet", "triplet"], "starts_relaxed": {"by the learned potential": 18, "by DFT, until clearly higher": 2}, "in_PBE0-D3(BJ)": {"bonds_to_the_centre": [{"ligand": "H", "count": 1, "distances_Å": {"P–H": 1.427}, "bond_order": 1.0, "relaxed_force_constant_N_per_m": 323, "ligand's_intrinsic_charge_e": 0.02}], "centre's_charge_e": {"intrinsic": -0.02, "Bader": 0.52}, "centre's_intrinsic_spin_population": 2.04, "dipole_moment_D": 0.44, "highest_filled_level_eV": -7.4, "orbital_gap_eV": 4.52, "zero_point_energy_kJ_per_mol": 14.2, "entropy_at_298_K_J_per_mol_K": 196, "strongest_harmonic_infrared_bands_[cm⁻¹,km/mol]": [[2372, 63]], "atoms_Å": "P 0.000 0.000 0.000; H -0.622 0.498 1.184"}}, {"species": "H", "name": "hydrogen atom", "formula": "H", "smiles": "[H]", "spin": "doublet", "⟨S²⟩_in_ωB97M-V": 0.75}], "run_times": ["search over shapes, conformers and spins, with the learned potential OrbMol-v2, 2 runs (2 to 3 atoms): 6 to 26 s each on 4 vCPUs (AMD EPYC).", "PBE0-D3(BJ) relaxations and vibrations, in the DFT code, 3 runs (1 to 3 atoms): 4 to 12 s each on 4 vCPUs (AMD EPYC, Intel Xeon).", "single points in four functionals, with PBE0's charges and bond orders, in the DFT code, 3 runs (1 to 3 atoms): 7 to 11 s each on 4 vCPUs (AMD EPYC, Intel Xeon).", "CCSD(T) in a triple-zeta basis, and MP2 in a quadruple-zeta one, in the DFT code, 3 runs (1 to 3 atoms): 2 to 4 s each on 4 vCPUs (AMD EPYC).", "PBE0-D3(BJ) single points of the two unrelaxed fragments, in the DFT code (2 atoms): 6 s on 4 vCPUs (AMD EPYC)."]}